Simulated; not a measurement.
{"formula": "Sc2Ni3Ru", "space_group": "P6_3/mmc", "property": "magnetic moments under pressure", "method": {"name": "r²SCAN, from cells of slightly less and more volume with the shape and atoms relaxed, at 0 K", "program": "dft", "known_error": "In our tests of r²SCAN on three strongly magnetic metals, the net moment's fall with pressure was within 12% of the measured one in two of them, but three times too small in YFe₂, and in 29 crystals whose d ln m/d ln V was 1 or more, another meta-GGA found no magnetic order in half, and typically differed by a factor of two in the rest."}, "caution": "The crystal's structure or ground state is in some doubt; see the notes after the results.", "structure": {"cell": {"a": 4.837, "c": 8.34}, "sites": [["Sc", "4f", "1/3", "2/3", 0.0674], ["Ni", "6h", 0.8312, 0.6624, 0.25], ["Ru", "2a", 0, 0, 0]], "relaxed_in": "r²SCAN", "starting_structure": "a calculated one from the Alexandria database"}, "values": {"log_moment_slope_with_log_volume": 14.4, "hydrostatic_bulk_modulus_GPa": 164}, "ground_state": {"method": "r²SCAN", "program": "dft", "energy_above_hull_meV_per_atom": 5, "magnetic_order": "ferromagnetic", "kind_of_order_is_decided_in_this_method": false}, "notes_on_the_results": {"notes": ["With 2% less and more volume (steps of 0.02 in ln V), and the shape and atoms relaxed, in the same magnetic order, the pressure changes by +3.44 and −3.13 GPa, which is a bulk modulus of 164 GPa. Each 1% of volume changes a by 0.35% and c by 0.30%.", "The integral of the spin density's size, which is 0.12 μB per atom, changes by −26.23% when squeezed and by +31.46% when stretched, so d ln m/d ln V is 14.42. The net moment changes by −0.115 and +0.134 μB per formula unit.", "The remaining notes are on the crystal's structure and ground state.", "The magnetic order is undecided, since the lowest states are too close to rank with confidence. DFT often gives a metal weak moments that the real one lacks, so this one's may not be real."]}, "run_times": {"this_property": ["r²SCAN relaxation in a fixed cell, 7 runs (12 atoms, 600 k-points, spin-polarised, 3 steps): 30 to 42 s each on 16 vCPUs (AMD EPYC), summing to 4.1 min."]}}